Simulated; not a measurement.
{"formula": "C7H15B10CoS2", "space_group": "P-1", "property": "electric field gradients and quadrupole couplings", "method": {"name": "r²SCAN+rVV10", "program": "dft", "known_error": "In our tests on 74 crystals, none a known magnet or with a U, 83 quadrupole couplings lay typically 10% from the measured ones, but small ones can be far off, and in four salts with nearly degenerate d orbitals Fe's Mössbauer splittings were mostly 1.6 to 3 times too large."}, "notes": ["The gradients are for atoms at rest. Vzz is the tensor's principal value of largest size. A coupling is the size of eQVzz/h, for the isotope's tabulated quadrupole moment Q (Stone, IAEA, INDC(NDS)-0833, 2021). A site's number counts its element's sites in the structure's order.", "The gradients are those of the magnetic state, whose order, uneven filling of the orbitals or slight distortion can give a site a gradient or an asymmetry that the structure's symmetry forbids. Where it makes a site's atoms differ, the largest is given. An NQR line leaves out the hyperfine field of that order, which would split it.", "Our tests had no ²H. Where water or a CH₃, NH₃ or NH₄ group turns, a measured coupling is an average, and can be far smaller.", "The remaining notes are on the crystal's structure and ground state.", "Without a U, the gap in r²SCAN+rVV10 of a compound with moments on an open d shell can be several times too narrow.", "r²SCAN+rVV10 can choose the wrong magnetic order, or give one to a crystal that really has none."], "caution": "Some of these results are doubtful; see the notes after them.", "values": {"sites": {"Co1": {"Vzz_1e21_V_per_m2": 16.4, "asymmetry": 0.04, "isotope": "59Co", "quadrupole_coupling_size_MHz": 166, "highest_NQR_line_MHz": 35.6}, "Co2": {"Vzz_1e21_V_per_m2": 6.92, "asymmetry": 0.83, "isotope": "59Co", "quadrupole_coupling_size_MHz": 70.3, "highest_NQR_line_MHz": 14.0}, "B1": {"Vzz_1e21_V_per_m2": -1.35, "asymmetry": 0.17, "Vzz_axis": "towards a neighbouring H", "isotope": "11B", "quadrupole_coupling_size_MHz": 1.33, "highest_NQR_line_MHz": 0.667}, "B2": {"Vzz_1e21_V_per_m2": -1.52, "asymmetry": 0.73, "Vzz_axis": "at 12° to the line to its nearest atom, an H", "isotope": "11B", "quadrupole_coupling_size_MHz": 1.49, "highest_NQR_line_MHz": 0.81}, "B3": {"Vzz_1e21_V_per_m2": -1.16, "asymmetry": 0.07, "Vzz_axis": "towards a neighbouring H", "isotope": "11B", "quadrupole_coupling_size_MHz": 1.14, "highest_NQR_line_MHz": 0.568}, "B4": {"Vzz_1e21_V_per_m2": -2.0, "asymmetry": 0.44, "Vzz_axis": "at 16° to the line to its nearest atom, an H", "isotope": "11B", "quadrupole_coupling_size_MHz": 1.97, "highest_NQR_line_MHz": 1.01}, "B5": {"Vzz_1e21_V_per_m2": -1.13, "asymmetry": 0.03, "Vzz_axis": "towards a neighbouring H", "isotope": "11B", "quadrupole_coupling_size_MHz": 1.11, "highest_NQR_line_MHz": 0.553}, "B6": {"Vzz_1e21_V_per_m2": -1.61, "asymmetry": 0.61, "Vzz_axis": "towards a neighbouring H", "isotope": "11B", "quadrupole_coupling_size_MHz": 1.58, "highest_NQR_line_MHz": 0.837}, "B7": {"Vzz_1e21_V_per_m2": -1.55, "asymmetry": 0.67, "Vzz_axis": "towards a neighbouring H", "isotope": "11B", "quadrupole_coupling_size_MHz": 1.52, "highest_NQR_line_MHz": 0.816}, "B8": {"Vzz_1e21_V_per_m2": -1.17, "asymmetry": 0.2, "Vzz_axis": "towards a neighbouring H", "isotope": "11B", "quadrupole_coupling_size_MHz": 1.15, "highest_NQR_line_MHz": 0.58}, "B9": {"Vzz_1e21_V_per_m2": -1.63, "asymmetry": 0.61, "Vzz_axis": "towards a neighbouring H", "isotope": "11B", "quadrupole_coupling_size_MHz": 1.6, "highest_NQR_line_MHz": 0.849}, "B10": {"Vzz_1e21_V_per_m2": -2.03, "asymmetry": 0.4, "Vzz_axis": "at 15° to the line to its nearest atom, an H", "isotope": "11B", "quadrupole_coupling_size_MHz": 1.99, "highest_NQR_line_MHz": 1.02}, "C1": {"Vzz_1e21_V_per_m2": 3.11, "asymmetry": 0.29}, "C2": {"Vzz_1e21_V_per_m2": 3.09, "asymmetry": 0.31}, "C3": {"Vzz_1e21_V_per_m2": 3.02, "asymmetry": 0.31}, "C4": {"Vzz_1e21_V_per_m2": 3.05, "asymmetry": 0.31}, "C5": {"Vzz_1e21_V_per_m2": 3.0, "asymmetry": 0.29}, "C6": {"Vzz_1e21_V_per_m2": 1.64, "asymmetry": 0.04}, "C7": {"Vzz_1e21_V_per_m2": 1.7, "asymmetry": 0.17}, "H1": {"Vzz_1e21_V_per_m2": 2.02, "asymmetry": 0.0, "isotope": "2H", "quadrupole_coupling_size_MHz": 0.139, "highest_NQR_line_MHz": 0.105}, "H2": {"Vzz_1e21_V_per_m2": 2.05, "asymmetry": 0.03, "isotope": "2H", "quadrupole_coupling_size_MHz": 0.142, "highest_NQR_line_MHz": 0.108}, "H3": {"Vzz_1e21_V_per_m2": 2.04, "asymmetry": 0.0, "isotope": "2H", "quadrupole_coupling_size_MHz": 0.141, "highest_NQR_line_MHz": 0.106}, "H4": {"Vzz_1e21_V_per_m2": 2.91, "asymmetry": 0.04, "isotope": "2H", "quadrupole_coupling_size_MHz": 0.201, "highest_NQR_line_MHz": 0.153}, "H5": {"Vzz_1e21_V_per_m2": 2.04, "asymmetry": 0.01, "isotope": "2H", "quadrupole_coupling_size_MHz": 0.141, "highest_NQR_line_MHz": 0.106}, "H6": {"Vzz_1e21_V_per_m2": 2.9, "asymmetry": 0.04, "isotope": "2H", "quadrupole_coupling_size_MHz": 0.2, "highest_NQR_line_MHz": 0.152}, "H7": {"Vzz_1e21_V_per_m2": 2.03, "asymmetry": 0.01, "isotope": "2H", "quadrupole_coupling_size_MHz": 0.14, "highest_NQR_line_MHz": 0.106}, "H8": {"Vzz_1e21_V_per_m2": 2.08, "asymmetry": 0.03, "isotope": "2H", "quadrupole_coupling_size_MHz": 0.144, "highest_NQR_line_MHz": 0.109}, "H9": {"Vzz_1e21_V_per_m2": 2.91, "asymmetry": 0.04, "isotope": "2H", "quadrupole_coupling_size_MHz": 0.201, "highest_NQR_line_MHz": 0.153}, "H10": {"Vzz_1e21_V_per_m2": 2.91, "asymmetry": 0.03, "isotope": "2H", "quadrupole_coupling_size_MHz": 0.201, "highest_NQR_line_MHz": 0.152}, "H11": {"Vzz_1e21_V_per_m2": 2.06, "asymmetry": 0.04, "isotope": "2H", "quadrupole_coupling_size_MHz": 0.142, "highest_NQR_line_MHz": 0.108}, "H12": {"Vzz_1e21_V_per_m2": 2.9, "asymmetry": 0.03, "isotope": "2H", "quadrupole_coupling_size_MHz": 0.2, "highest_NQR_line_MHz": 0.152}, "H13": {"Vzz_1e21_V_per_m2": 2.06, "asymmetry": 0.01, "isotope": "2H", "quadrupole_coupling_size_MHz": 0.142, "highest_NQR_line_MHz": 0.107}, "H14": {"Vzz_1e21_V_per_m2": 2.04, "asymmetry": 0.02, "isotope": "2H", "quadrupole_coupling_size_MHz": 0.141, "highest_NQR_line_MHz": 0.106}, "H15": {"Vzz_1e21_V_per_m2": 2.05, "asymmetry": 0.03, "isotope": "2H", "quadrupole_coupling_size_MHz": 0.142, "highest_NQR_line_MHz": 0.107}, "S1": {"Vzz_1e21_V_per_m2": 23.0, "asymmetry": 0.45, "isotope": "33S", "quadrupole_coupling_size_MHz": 38.5, "highest_NQR_line_MHz": 19.9}, "S2": {"Vzz_1e21_V_per_m2": 22.7, "asymmetry": 0.42, "isotope": "33S", "quadrupole_coupling_size_MHz": 38.0, "highest_NQR_line_MHz": 19.6}}}, "structure": {"cell": {"a": 7.034, "b": 10.259, "c": 11.117, "alpha": 62.36, "beta": 82.03, "gamma": 84.54}, "sites": [["Co", "1a", 0, 0, 0], ["Co", "1h", 0.5, 0.5, 0.5], ["B", "2i", -0.0004, 0.2472, 0.3448], ["B", "2i", 0.0557, 0.4365, 0.2547], ["B", "2i", 0.0959, 0.3244, 0.1704], ["B", "2i", 0.1102, 0.3288, 0.424], ["B", "2i", 0.1798, 0.1472, 0.2896], ["B", "2i", 0.19, 0.1519, 0.4455], ["B", "2i", 0.2687, 0.4532, 0.1428], ["B", "2i", 0.3447, 0.2747, 0.1634], ["B", "2i", 0.4034, 0.1682, 0.3334], ["B", "2i", 0.4591, 0.3561, 0.241], ["C", "2i", 0.1569, 0.1202, 0.8198], ["C", "2i", 0.1835, 0.9668, 0.8585], ["C", "2i", 0.2138, 0.145, 0.9255], ["C", "2i", 0.256, 0.8969, 0.9883], ["C", "2i", 0.275, 0.0069, 0.0298], ["C", "2i", 0.2764, 0.4443, 0.2994], ["C", "2i", 0.3523, 0.2821, 0.4078], ["H", "2i", 0.0022, 0.343, 0.0822], ["H", "2i", 0.0523, 0.4609, 0.7671], ["H", "2i", 0.0532, 0.3582, 0.5137], ["H", "2i", 0.0957, 0.2019, 0.7296], ["H", "2i", 0.1608, 0.7903, 0.6161], ["H", "2i", 0.1466, 0.9119, 0.8028], ["H", "2i", 0.147, 0.0355, 0.29], ["H", "2i", 0.177, 0.0536, 0.5574], ["H", "2i", 0.2042, 0.2488, 0.9291], ["H", "2i", 0.2835, 0.7804, 0.0482], ["H", "2i", 0.3034, 0.5661, 0.0448], ["H", "2i", 0.3193, 0.9879, 0.126], ["H", "2i", 0.4298, 0.2578, 0.0716], ["H", "2i", 0.3854, 0.5984, 0.7806], ["H", "2i", 0.4684, 0.9195, 0.6293], ["S", "2i", 0.3447, 0.5949, 0.3211], ["S", "2i", 0.4901, 0.2762, 0.5334]], "relaxed_in": "r²SCAN+rVV10", "starting_structure": "a measured one from the Crystallography Open Database"}, "ground_state": {"method": "r²SCAN+rVV10", "program": "dft", "energy_above_hull_meV_per_atom": 202, "magnetic_order": "ferromagnetic", "kind_of_order_is_decided_in_this_method": false}, "notes_on_the_results": {"notes": ["By Löwdin's projections, B10's p orbital along the axis of Vzz holds 0.99 electrons, and the two across it 0.62 each on average; B4's p orbital along the axis of Vzz holds 0.99 electrons, and the two across it 0.62 each on average; B9's p orbital along the axis of Vzz holds 0.99 electrons, and the two across it 0.67 each on average. These counts move charge from anions to cations, so they compare only between sites with like neighbours, and to about 0.03 electron. In our tests such counts followed large changes of a gradient, but not always those of about 10%.", "Where the asymmetry is near 1, Vzz's sign and axis say little.", "The remaining notes are on the crystal's structure and ground state.", "Its volume ends 7% smaller than in the measured structure from which it began. The calculation leaves out thermal and zero-point expansion.", "The magnetic order is undecided, since the lowest states are too close to rank with confidence. The spins lie 7.0 Å or more apart and hardly couple, so they would be paramagnetic at all but the lowest temperatures."]}, "run_times": {"this_property": ["r²SCAN+rVV10 single point with electric field gradients (70 atoms, 96 k-points, spin-polarised): 2.3 min on 16 vCPUs (AMD EPYC).", "r²SCAN+rVV10 single point (70 atoms, 96 k-points, spin-polarised): 3.1 min on 16 vCPUs (AMD EPYC).", "Together these used 86 vCPU-minutes."]}}